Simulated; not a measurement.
{"formula": "Cd4Se3S", "space_group": "Pmn2_1", "property": "second-order optical susceptibility", "method": {"name": "r²SCAN perturbation theory to third order, for the electrons at low frequency with the ions held, on the structure from r²SCAN+rVV10", "program": "The DFT code, with our own scripts for the figures over directions", "known_error": "In our tests on CdTe, ZnGeP₂, GaAs and ZnO, whose gaps in r²SCAN are under 1.5 eV, the largest entries were 1.2, 1.2, 1.35 and 3.2 times those measured with infrared light (ZnO's by Zu et al., arXiv:2304.14532), and a smaller entry was far rougher."}, "notes": ["The response has local fields but no excitons, and keeps r²SCAN's own gap, which is about 1.3 eV on its k-mesh, though a mesh can miss the band edges.", "d is half of χ⁽²⁾, in Voigt's notation with x, y and z along a, b and c. Symmetry, and Kleinman's at low frequency, gives the entries that aren't listed, and all change sign in the inverted crystal.", "A powder's d is Kurtz and Perry's root mean square over orientations, which ignores phase matching. The largest d is a size, without its sign.", "The remaining notes are on the crystal's structure and ground state.", "The gap in r²SCAN+rVV10 is typically 20 to 30% too narrow, by our tests."], "structure": {"cell": {"a": 8.544, "b": 7.399, "c": 6.966}, "sites": [["Cd", "2a", 0, 0.1551, 0], ["Cd", "2a", 0, 0.83, 0.4846], ["Cd", "4b", 0.2437, 0.6707, 0.0009], ["Se", "2a", 0, 0.1633, 0.6203], ["Se", "4b", 0.2491, 0.3324, 0.1211], ["S", "2a", 0, 0.8316, 0.1202]], "relaxed_in": "r²SCAN+rVV10", "starting_structure": "a calculated one from the Alexandria database"}, "values": {"powder_d_pm_per_V": 13.1, "largest_d_with_pump_and_harmonic_polarised_alike_pm_per_V": 25.0, "light_polarised_for_that_d": "along c", "d_pm_per_V": {"d33": -25.0, "d32": 11.6, "d31": 11.6}, "refractive_indices_for_light_polarised": {"along a": 2.467, "along b": 2.465, "along c": 2.486}, "miller_ratio_pm_per_V": 0.098}, "measured": ["Measured on CdSe0.75S0.25 (alloy, P63mc): refractive index 2.38 (film, transmission)."], "ground_state": {"method": "r²SCAN+rVV10", "program": "dft", "energy_above_hull_meV_per_atom": 2, "magnetic_order": "none"}, "notes_on_the_results": {"notes": ["Miller's ratio is the powder's d over the cube of the mean linear susceptibility. The run bounds its own numerical error at 0.01 pm/V in an entry of d."]}, "run_times": {"this_property": ["r²SCAN DFPT Raman tensors and χ⁽²⁾ with their ground state (16 atoms, 36 k-points, 294-point k-mesh for the density and further k-points of its own for the field's response): 25 min on 16 vCPUs (AMD EPYC)."]}}